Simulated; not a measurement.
{"formula": "CaAuCd", "space_group": "Pnma", "property": "electric field gradients and quadrupole couplings", "method": {"name": "r²SCAN", "program": "dft", "known_error": "These runs use's own PAW data, which differ from the ground state's."}, "notes": ["The gradients are for atoms at rest. Vzz is the tensor's principal value of largest size. A coupling is the size of eQVzz/h, for the isotope's tabulated quadrupole moment Q (Stone, IAEA, INDC(NDS)-0833, 2021).", "Spin–orbit coupling is left out, which can move the gradients at and beside Au. In our tests it moved some heavy elements' by next to nothing, and Bi's in Bi₂Se₃ by over half."], "caution": "Some of these results are doubtful; see the notes after them.", "values": {"sites": {"Ca": {"Vzz_1e21_V_per_m2": 1.28, "asymmetry": 0.23, "isotope": "43Ca", "quadrupole_coupling_size_MHz": 1.27, "highest_NQR_line_MHz": 0.27}, "Au": {"Vzz_1e21_V_per_m2": 19.5, "asymmetry": 0.95, "Vzz_axis": "at 77° to its shortest bond (to Cd)", "isotope": "197Au", "quadrupole_coupling_size_MHz": 258, "highest_NQR_line_MHz": 147}, "Cd": {"Vzz_1e21_V_per_m2": -5.73, "asymmetry": 0.05}}}, "structure": {"cell": {"a": 7.369, "b": 4.352, "c": 8.802}, "sites": [["Ca", "4c", 0.0424, 0.25, 0.1809], ["Au", "4c", 0.251, 0.25, 0.8704], ["Cd", "4c", 0.1412, 0.25, 0.5599]], "relaxed_in": "r²SCAN", "starting_structure": "a calculated one from the Materials Project"}, "ground_state": {"method": "r²SCAN", "program": "dft", "energy_above_hull_meV_per_atom": 0, "magnetic_order": "none"}, "notes_on_the_results": {"notes": ["By Löwdin's projections in the DFT code, Au's d orbitals hold 9.75 electrons, and dxy + dx²−y² − (dxz + dyz)/2 − dz² is 0.00, with z along the axis of Vzz. These counts move charge from anions to cations, so they compare only between sites with like neighbours, and to about 0.03 electron. A positive imbalance makes Vzz more positive, but uneven p orbitals, which aren't counted, often outweigh it.", "The gradient at Au is less sure than the known error says. Those of linear gold(I) were 11 to 38% too small, and those of square-planar gold(III) up to 1.9 mm/s off, most of all where the measured one is near zero.", "At Ca and Cd, a coarser mesh of k-points may change the gradient by up to a quarter, or by 0.04 × 10²¹ V/m² where it is small.", "Where the asymmetry is near 1, Vzz's sign and axis say little."]}, "run_times": {"this_property": ["r²SCAN single point with electric field gradients (12 atoms, 660 k-points): 2.3 min on 4 vCPUs (Intel Xeon).", "r²SCAN single point with electric field gradients on a coarser k-mesh as a check (12 atoms, 320 k-points): 72 s on 4 vCPUs (Intel Xeon).", "r²SCAN single point (12 atoms, 320 k-points): 18 s on 16 vCPUs (AMD EPYC).", "Together these used 19 vCPU-minutes."]}}